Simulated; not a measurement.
{"formula": "RbCdVBr6", "space_group": "C2", "property": "Bader charges", "method": {"name": "r²SCAN+U+rVV10 (U = 1 eV on V), with Bader's analysis of the density", "program": "our DFT code", "known_error": "In our tests on over 100 crystals, our DFT code's and VASP's mean charges of an element differed by 0.01 e in the median, and by about 0.3 e at most, in perchlorates, where our DFT code's match a calculation with all the electrons."}, "notes": ["A Bader charge is not an oxidation state: in a salt it's usually smaller, and in an alloy it also counts how the atoms share the space.", "Our own script averages the atoms' charges, and gives any maximum of the density on a bond between two like atoms of a non-metal or metalloid to those atoms.", "The remaining notes are on the crystal's structure and ground state.", "The crystal's structure is within 0.1 Å of space group P312.", "In our tests on five chlorides and bromides, the gap in r²SCAN with a U was up to 1.5 eV too narrow.", "r²SCAN+U+rVV10 can choose the wrong magnetic order, or give one to a crystal that really has none.", "With a U, an order of the d orbitals can distort a crystal far more than it really does."], "caution": "The crystal's structure or ground state is in some doubt; see the notes after the results.", "structure": {"cell": {"a": 6.904, "b": 11.981, "c": 7.375, "beta": 90.44}, "sites": [["Rb", "2a", 0, 0, 0], ["Cd", "2b", 0, 0.3331, 0.5], ["V", "2b", 0, 0.6675, 0.5], ["Br", "4c", 0.1232, 0.5106, 0.7084], ["Br", "4c", 0.1677, 0.8081, 0.706], ["Br", "4c", 0.1999, 0.178, 0.7031]], "relaxed_in": "r²SCAN+U+rVV10 (U = 1 eV on V)", "starting_structure": "a calculated one from the Alexandria database"}, "values": {"mean_charges_e": {"Rb": 0.87, "Cd": 1.09, "V": 1.66, "Br": -0.6}, "mean_basin_volumes_Å3": {"Rb": 29.4, "Cd": 16.9, "V": 10.4, "Br": 38.7}}, "ground_state": {"method": "r²SCAN+U+rVV10", "program": "our DFT code", "energy_above_hull_meV_per_atom": 48, "magnetic_order": "antiferromagnetic"}, "notes_on_the_results": {"notes": ["The basins leave out 5% of the cell, where the density is under 0.001 electrons per bohr³.", "The remaining notes are on the crystal's structure and ground state.", "The crystal's relaxation began in space group P312 with 9 atoms in the primitive cell, and didn't keep that symmetry."]}, "run_times": {"this_property": ["Our DFT code, r²SCAN+U+rVV10 single point with Bader charges (18 atoms, 72 k-points, spin-polarised): 3.2 min on 16 vCPUs (Intel Xeon)."]}}